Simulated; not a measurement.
{"formula": "BaSrPbCl6", "space_group": "P-31c", "property": "Bader charges", "method": {"name": "r²SCAN+rVV10, with Bader's analysis of the density", "program": "our DFT code", "known_error": "In our tests on over 100 crystals, our DFT code's and VASP's mean charges of an element differed by 0.01 e in the median, and by about 0.3 e at most, in perchlorates, where our DFT code's match a calculation with all the electrons."}, "notes": ["A Bader charge is not an oxidation state: in a salt it's usually smaller, and in an alloy it also counts how the atoms share the space.", "Our own script averages the atoms' charges, and gives any maximum of the density on a bond between two like atoms of a non-metal or metalloid to those atoms.", "The values leave out spin–orbit coupling.", "The remaining notes are on the crystal's structure and ground state.", "Without spin–orbit coupling, the gap in r²SCAN+rVV10 of a halide of Tl or Pb is typically about 10% too narrow.", "With spin–orbit coupling a gap in r²SCAN+rVV10 is usually too narrow, so it needn't be nearer the real one than the gap without."], "structure": {"cell": {"a": 7.448, "c": 12.733}, "sites": [["Ba", "2b", 0, 0, 0], ["Sr", "2c", "1/3", "2/3", 0.25], ["Pb", "2d", "2/3", "1/3", 0.25], ["Cl", "12i", 0.0006, 0.3496, 0.1277]], "relaxed_in": "r²SCAN+rVV10", "starting_structure": "a calculated one from the Alexandria database"}, "values": {"mean_charges_e": {"Ba": 1.64, "Sr": 1.63, "Pb": 1.34, "Cl": -0.77}, "mean_basin_volumes_Å3": {"Ba": 28.4, "Sr": 18.8, "Pb": 24.2, "Cl": 37.8}}, "ground_state": {"method": "r²SCAN+rVV10", "program": "our DFT code", "energy_above_hull_meV_per_atom": 104, "magnetic_order": "none"}, "notes_on_the_results": {"notes": ["The basins leave out 3% of the cell, where the density is under 0.001 electrons per bohr³."]}, "run_times": {"this_property": ["Our DFT code, r²SCAN+rVV10 single point with Bader charges (18 atoms, 75 k-points): 11 s on 16 vCPUs (Intel Xeon)."]}}